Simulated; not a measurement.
{"formula": "NiPtAu2", "space_group": "P4mm", "property": "magnetic moments under pressure", "method": {"name": "r²SCAN, from cells of slightly less and more volume with the shape and atoms relaxed, at 0 K", "program": "dft", "known_error": "In our tests of r²SCAN on three strongly magnetic metals, the net moment's fall with pressure was within 12% of the measured one in two of them, but three times too small in YFe₂, and in 29 crystals whose d ln m/d ln V was 1 or more, another meta-GGA found no magnetic order in half, and typically differed by a factor of two in the rest."}, "notes": ["The values leave out spin–orbit coupling.", "The remaining notes are on the crystal's structure and ground state.", "r²SCAN can give a metal moments that are too large, or that the real one lacks, and can choose the wrong order."], "caution": "Some of these results are doubtful; see the notes after them.", "values": {"log_moment_slope_with_log_volume": 1.09, "hydrostatic_bulk_modulus_GPa": 180}, "structure": {"cell": {"a": 2.818, "c": 7.71}, "sites": [["Ni", "1a", 0, 0, 0], ["Pt", "1b", 0.5, 0.5, 0.2095], ["Au", "1a", 0, 0, 0.4823], ["Au", "1b", 0.5, 0.5, 0.7669]], "relaxed_in": "r²SCAN", "starting_structure": "a calculated one from the Alexandria database"}, "ground_state": {"method": "r²SCAN", "program": "dft", "energy_above_hull_meV_per_atom": 69, "magnetic_order": "antiferromagnetic", "kind_of_order_is_decided_in_this_method": false}, "notes_on_the_results": {"notes": ["With 2% less and more volume (steps of 0.02 in ln V), and the shape and atoms relaxed, in the same magnetic order, the pressure changes by +3.82 and −3.40 GPa, which is a bulk modulus of 180 GPa. Each 1% of volume changes a by 0.26% and c by 0.49%.", "The integral of the spin density's size, which is 0.35 μB per atom, changes by −2.20% when squeezed and by +2.18% when stretched, so d ln m/d ln V is 1.09.", "Its elastic constants didn't settle whether the structure is mechanically stable, and these results are for it with its symmetry kept.", "The remaining notes are on the crystal's structure and ground state.", "The magnetic order is undecided, since the lowest states are too close to rank with confidence."]}, "run_times": {"this_property": ["r²SCAN relaxation in a fixed cell, 7 runs (8 atoms, 784 k-points, spin-polarised): from 26 s (1 step) to 78 s (4 steps) on 16 vCPUs (Intel Xeon), summing to 4.9 min."]}}